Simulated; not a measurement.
{"formula": "GeO2", "space_group": "P4_12_12", "property": "shifts of the vibrations at Γ with pressure", "method": {"name": "harmonic modes at Γ, from force constants by perturbation theory in r²SCAN, in cells with 2% less and more volume, with the shape and atoms relaxed", "program": "The DFT code, with our own scripts for the modes and their slopes", "known_error": "In our tests on 14 insulators without moments, half of 62 measured slopes, all under 10 cm⁻¹ per GPa, were met within 0.4, and nine in ten within 1.1."}, "notes": ["A Grüneisen parameter is −d ln ν/d ln V, and a slope is that times the frequency over the bulk modulus, both at zero pressure and 0 K.", "In our tests, two codes' Grüneisen parameters differed by up to 0.15 for lines above 170 cm⁻¹, and mostly by up to 0.4 for those from 90 to 150, and none under 90 was compared. For a line near 90 cm⁻¹ that pressure softens fast, they were −5.9 and −4.4.", "Polar modes are taken at their transverse frequencies.", "The remaining notes are on the crystal's structure and ground state.", "The gap in r²SCAN is typically 20 to 30% too narrow, by our tests."], "structure": {"cell": {"a": 4.98, "c": 7.11}, "sites": [["Ge", "4a", 0.1742, 0.1742, 0], ["O", "8b", 0.1671, 0.7742, 0.4573]], "relaxed_in": "r²SCAN", "starting_structure": "a calculated one from the Materials Project"}, "values": {"highest_mode_slope_cm-1_per_GPa": -7.1, "highest_mode_gruneisen_parameter": -0.15, "least_gruneisen_parameter_of_modes_from_50_cm-1": -0.17, "modes": [{"frequency_cm-1": 72, "symmetry": "B1", "allowed_in": "Raman", "gruneisen_parameter": 1.0, "slope_cm-1_per_GPa": 3.6, "kinetic_energy_and_motion": "O 59%, Ge 41%"}, {"frequency_cm-1": 106, "symmetry": "B1", "allowed_in": "Raman", "gruneisen_parameter": 2.0, "slope_cm-1_per_GPa": 10.3, "kinetic_energy_and_motion": "O 66%, Ge 34%"}, {"frequency_cm-1": 143, "symmetry": "A1", "allowed_in": "Raman", "gruneisen_parameter": 0.3, "slope_cm-1_per_GPa": 2.2, "kinetic_energy_and_motion": "Ge 85%, O 15%"}, {"frequency_cm-1": 144, "symmetry": "E", "allowed_in": "Raman and infrared", "gruneisen_parameter": 0.8, "slope_cm-1_per_GPa": 5.8, "kinetic_energy_and_motion": "O 54%, Ge 46%"}, {"frequency_cm-1": 199, "symmetry": "A2", "allowed_in": "infrared", "gruneisen_parameter": 0.12, "slope_cm-1_per_GPa": 1.2, "kinetic_energy_and_motion": "O 63%, Ge 37%"}, {"frequency_cm-1": 203, "symmetry": "E", "allowed_in": "Raman and infrared", "gruneisen_parameter": 0.39, "slope_cm-1_per_GPa": 3.9, "kinetic_energy_and_motion": "O 99%"}, {"frequency_cm-1": 209, "symmetry": "B2", "allowed_in": "Raman", "gruneisen_parameter": 0.36, "slope_cm-1_per_GPa": 3.7, "kinetic_energy_and_motion": "O 75%, Ge 25%"}, {"frequency_cm-1": 249, "symmetry": "B1", "allowed_in": "Raman", "gruneisen_parameter": 0.11, "slope_cm-1_per_GPa": 1.4, "kinetic_energy_and_motion": "Ge 67%, O 33%"}, {"frequency_cm-1": 255, "symmetry": "A1", "allowed_in": "Raman", "gruneisen_parameter": -0.16, "slope_cm-1_per_GPa": -2.0, "kinetic_energy_and_motion": "O 98%"}, {"frequency_cm-1": 268, "symmetry": "E", "allowed_in": "Raman and infrared", "gruneisen_parameter": 0.26, "slope_cm-1_per_GPa": 3.4, "kinetic_energy_and_motion": "O 66%, Ge 34%"}, {"frequency_cm-1": 313, "symmetry": "E", "allowed_in": "Raman and infrared", "gruneisen_parameter": 0.03, "slope_cm-1_per_GPa": 0.4, "kinetic_energy_and_motion": "Ge 73%, O 27%"}, {"frequency_cm-1": 322, "symmetry": "B2", "allowed_in": "Raman", "gruneisen_parameter": -0.02, "slope_cm-1_per_GPa": -0.3, "kinetic_energy_and_motion": "O 55%, Ge 45%"}, {"frequency_cm-1": 329, "symmetry": "A2", "allowed_in": "infrared", "gruneisen_parameter": 0.14, "slope_cm-1_per_GPa": 2.2, "kinetic_energy_and_motion": "O 54%, Ge 46%"}, {"frequency_cm-1": 435, "symmetry": "A1", "allowed_in": "Raman", "gruneisen_parameter": 0.98, "slope_cm-1_per_GPa": 20.8, "kinetic_energy_and_motion": "O 97%"}, {"frequency_cm-1": 476, "symmetry": "E", "allowed_in": "Raman and infrared", "gruneisen_parameter": 0.75, "slope_cm-1_per_GPa": 17.5, "kinetic_energy_and_motion": "O 73%, Ge 27%"}, {"frequency_cm-1": 545, "symmetry": "B1", "allowed_in": "Raman", "gruneisen_parameter": 0.6, "slope_cm-1_per_GPa": 16.1, "kinetic_energy_and_motion": "O 52%, Ge 48%"}, {"frequency_cm-1": 556, "symmetry": "B2", "allowed_in": "Raman", "gruneisen_parameter": 0.55, "slope_cm-1_per_GPa": 15.0, "kinetic_energy_and_motion": "O 70%, Ge 30%"}, {"frequency_cm-1": 562, "symmetry": "A2", "allowed_in": "infrared", "gruneisen_parameter": 0.53, "slope_cm-1_per_GPa": 14.5, "kinetic_energy_and_motion": "O 64%, Ge 36%"}, {"frequency_cm-1": 587, "symmetry": "E", "allowed_in": "Raman and infrared", "gruneisen_parameter": 0.59, "slope_cm-1_per_GPa": 16.9, "kinetic_energy_and_motion": "O 69%, Ge 31%"}, {"frequency_cm-1": 842, "symmetry": "A1", "allowed_in": "Raman", "gruneisen_parameter": -0.14, "slope_cm-1_per_GPa": -5.8, "kinetic_energy_and_motion": "O 90%; stretches Ge–O"}, {"frequency_cm-1": 846, "symmetry": "E", "allowed_in": "Raman and infrared", "gruneisen_parameter": -0.11, "slope_cm-1_per_GPa": -4.6, "kinetic_energy_and_motion": "O 90%; stretches Ge–O"}, {"frequency_cm-1": 850, "symmetry": "B1", "allowed_in": "Raman", "gruneisen_parameter": -0.11, "slope_cm-1_per_GPa": -4.4, "kinetic_energy_and_motion": "O 90%; stretches Ge–O"}, {"frequency_cm-1": 862, "symmetry": "A2", "allowed_in": "infrared", "gruneisen_parameter": -0.02, "slope_cm-1_per_GPa": -1.0, "kinetic_energy_and_motion": "O 88%; stretches Ge–O"}, {"frequency_cm-1": 941, "symmetry": "B2", "allowed_in": "Raman", "gruneisen_parameter": -0.17, "slope_cm-1_per_GPa": -7.8, "kinetic_energy_and_motion": "O 100%; stretches Ge–O"}, {"frequency_cm-1": 947, "symmetry": "E", "allowed_in": "Raman and infrared", "gruneisen_parameter": -0.15, "slope_cm-1_per_GPa": -7.1, "kinetic_energy_and_motion": "O 91%; stretches Ge–O"}], "bulk_modulus_GPa": 20, "percent_change_of_axes_for_1_percent_of_volume": {"a": 0.34, "c": 0.32}}, "measured": ["Measured on GeO2 (rutile type, P42/mnm): bulk modulus 250 GPa.", "Measured on GeO2 (amorphous): bulk modulus 23.9 GPa.", "Measured on GeO2 (rutile, P42/mnm): bulk modulus 258 GPa (K' assumed 7)."], "ground_state": {"method": "r²SCAN", "program": "dft", "energy_above_hull_meV_per_atom": 72, "magnetic_order": "none"}, "notes_on_the_results": {"notes": ["A separate calculation of its harmonic spectrum, by frozen waves, found no imaginary mode at its own wavevectors.", "The remaining notes are on the crystal's structure and ground state.", "The crystal lies 72 meV per atom above another structure of this formula, one from the Materials Project in space group P4_2/mnm."]}, "run_times": {"this_property": ["r²SCAN relaxation in a fixed cell, 5 runs (12 atoms, 216 k-points): from 7 s (1 step) to 32 s (4 steps) on 16 vCPUs (AMD EPYC), summing to 69 s.", "r²SCAN DFPT Γ-point phonons with their ground state, 3 runs (12 atoms, 64 k-points): 18 to 22 s each on 16 vCPUs (AMD EPYC), summing to 60 s.", "Together these used 34 vCPU-minutes."]}}